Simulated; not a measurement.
{"film": "amorphous InGaZnO₄ of low density (4.75 g/cm³)", "defect": "one H in an oxygen vacancy", "method": "Plane-wave PAW DFT in VASP 6.6.1, with the potentials In_d, Ga_d_GW, Zn, O and H, at 450 eV, in a periodic amorphous cell of about 72 metal atoms, made self-consistent at the one k-point (¼, ¼, ¼). Each run begins with a rough one in PBEsol, which in a charged cell gives a BRMIX warning, as it starts from neutral atoms. Every run is a single point at a structure that r²SCAN relaxed in our DFT code, in a cell that a learned potential had quenched. A defect's structure is a minimum from a search about one site. It needn't be the lowest there, nor its charge the stable one. The cell has one defect for about 100 O, and a uniform background cancels any charge. Its O are matched to the perfect film's by the least movement, which also names any vacant site, and a distance from the defect is from the nearest of that site and its H. r²SCAN and LAK are meta-GGAs, and HSE06 is a screened hybrid. A quadrupole coupling, as NMR sees it, is C_Q = eQV_zz/h, where V_zz is the largest principal value in size of the electric field gradient at the nucleus, with the atoms at rest and no spin. η is that tensor's asymmetry, from 0 to 1, and near 1 the sign of C_Q means little. Q is 2.85783 for ²H, −25.58 for ¹⁷O, 772 for ¹¹⁵In, 107 for ⁷¹Ga and 122 for ⁶⁷Zn, in mb (Pyykkö, Mol. Phys. 116, 1328, 2018), the last good to 8%. The cores are frozen, so their polarisation is left out. The atoms described are any H, any hydroxyl's O, the nearest metal to any H on metal and, where electrons are trapped, the nearby metal or pair of metals whose spheres gain most s electrons in r²SCAN. Beside an H, those must also match the metals that hold the electrons in our DFT code. If that leaves no O or no metal, the most changed one is added, which is that within 4 Å whose 1s level the defect moves most, up or down. In, Ga and Zn count as bonded to O within 2.65, 2.35 and 2.5 Å, and to H within 2.45, 2.2 and 2.25, and H to O within 1.3.", "film's_making": "The film is modelled by 8 cubic, periodic and stoichiometric cells of 168 atoms, with no surface and no hydrogen of their own. A learned potential cooled each from a melt, at 10 K/ps from 1,900 to 700 K, in a swollen box that it then released, which left it less dense, with wider voids. r²SCAN relaxed the cells to zero pressure, though a cube keeps a shear stress of about 1 GPa, and aged them: it put a vacancy (neutral, and +2) or a proton at each O, or a hydride beside each metal atom, relaxed, undid that and relaxed again, and kept any form that was over 0.04 eV lower with no O–O or metal–metal bond. A wider search can still find lower ones. A sputtered or ALD film isn't made so, and its structure may differ.", "known_errors": "Against PySCF's r²SCAN with all electrons in 11 small molecules, the gradients at In, Ga and Zn were on average 10 to 12% too small with the usual potentials, and 2 to 4% with semicore ones, which free the next s and p shells. With either they were about 4% too small at O, and 3% too large at H. In four cells of amorphous InGaZnO₄, semicore potentials raised In's by 10%, Ga's by 9% and Zn's by 4%. No value here is corrected for that. In five defects' cells with the usual potentials, a cutoff of 600 eV or four k-points moved an element's in r²SCAN by under 1% on average. No larger cell was tried, and no second code has repeated a film.", "lab_check": "Against seven measured couplings of Zn, Ga and O in crystalline oxides and hydroxides, r²SCAN's median miss was 20%, which misses our bar of 15%, LAK's 20% and HSE06's 18%. r²SCAN's were 20 to 26% too small at three Ga, 43% at the one Zn, and up to 17% too large at three O. With semicore potentials, which we tried afterwards, its median miss was 18%. We found none at In or H, or in a film.", "series": "Quadrupole couplings: single H atoms in oxygen vacancies in amorphous InGaZnO₄ of low density (4.75 g/cm³)", "cell": {"name": "cell 1, site 143", "atoms_with_no_defect": "In24 Ga24 Zn24 O96", "side_Å": 13.92, "film's_density_g/cm³": 4.75}, "charge": "+1", "hydrogen_is": "H on metal", "metals_about_the_vacant_site_in_the_perfect_film": "In3", "atoms_within_4_Å_of_the_defect_or_described_below,_by_their_numbers_in_this_cell,_xyz_in_Å": "the vacant site: 0.04 -0.53 0.11; H 167: 0.00 0.00 0.00; In 14: -0.15 0.42 -1.87; In 22: -1.00 0.69 1.55; O 161: -2.07 -1.03 1.38; O 132: 1.49 1.71 -1.50; O 98: -1.74 -1.51 -1.84; O 82: -2.18 2.03 0.44; In 19: -2.22 -2.54 0.00; Zn 62: 2.82 1.06 -0.36; O 124: 0.39 2.32 1.96; O 137: 0.54 -1.11 -3.08; O 121: -1.49 1.97 -2.29; O 123: 3.13 1.04 1.50; O 72: -0.87 -3.92 -0.87; Ga 31: -2.98 1.79 -1.22; In 7: -0.39 -2.94 -2.67; Ga 24: 2.07 1.98 2.66; O 101: 3.26 -2.32 -1.29", "nuclei": [{"nucleus": "²H of atom 167", "is": "an H on metal", "neighbours_(and_how_many_O_each_metal_has)": "In at 1.92 Å (4 O), In at 1.97 Å (4 O); nearest O at 2.69 and 2.72 Å", "C_Q_MHz": {"r²SCAN": 0.048, "LAK": 0.05, "HSE06": 0.05}, "η": {"r²SCAN": 0.29, "LAK": 0.28, "HSE06": 0.29}}, {"nucleus": "¹⁷O of atom 161", "is": "the most changed O within 4 Å", "neighbours_(and_how_many_O_each_metal_has)": "Zn at 1.87 Å (4 O), In at 2.03 Å (4 O), In at 2.05 Å (5 O)", "from_the_defect_Å": 2.51, "in_the_perfect_film": "Zn at 1.84 Å (4 O), In at 2.04 Å (5 O), In at 2.05 Å (5 O)", "moved_from_there_Å": 0.41, "in_the_perfect_film_in_r²SCAN": {"C_Q_MHz": 4.09, "η": 0.45}, "C_Q_MHz": {"r²SCAN": 5.56, "LAK": 5.09, "HSE06": 5.77}, "η": {"r²SCAN": 0.47, "LAK": 0.45, "HSE06": 0.51}}, {"nucleus": "¹¹⁵In of atom 14", "is": "the nearest metal to an H on metal", "neighbours": "O at 2.08, 2.09, 2.12 and 2.50 Å; H at 1.92 Å; nearest metal Ga at 3.21 Å", "from_the_defect_Å": 1.92, "in_the_perfect_film": "O at 2.10, 2.11, 2.11, 2.12 and 2.52 Å; nearest metal Ga at 3.20 Å", "moved_from_there_Å": 0.14, "in_the_perfect_film_in_r²SCAN": {"C_Q_MHz": -127, "η": 0.92}, "C_Q_MHz": {"r²SCAN": -187, "LAK": -184, "HSE06": -198}, "η": {"r²SCAN": 0.77, "LAK": 0.77, "HSE06": 0.76}}], "other_atoms_within_4_Å": {"columns": "the atom (and its neighbours), its distance from the defect in Å, C_Q in MHz in the perfect film in r²SCAN, the same here in r²SCAN, LAK and HSE06, and η here in r²SCAN", "rows": ["In 22 (4 O and 1 H, was 5 O) 1.97 277 223 221 242 0.65", "O 132 (InZn2) 2.72 5.87 6.20 5.82 6.40 0.13", "O 98 (In4) 2.82 -1.96 2.00 1.96 2.02 0.83", "O 82 (In2Ga) 3.01 5.03 4.97 4.60 5.21 0.58", "In 19 (5 O) 3.02 390 379 374 398 0.13", "Zn 62 (3 O) 3.03 49.9 53.6 54.5 54.3 0.31", "O 124 (In2GaZn) 3.06 -3.19 -3.19 -2.96 -3.36 0.70", "O 137 (In3) 3.28 3.86 -4.03 -3.78 -4.22 0.96", "O 121 (InGaZn) 3.37 5.85 5.86 5.46 6.04 0.64", "O 123 (InGaZn) 3.62 5.23 5.02 4.54 5.23 0.32", "O 72 (In2Ga) 3.64 -4.58 3.89 -3.53 4.12 0.93", "Ga 31 (4 O) 3.68 17.4 19.6 19.5 20.2 0.64", "In 7 (5 O) 3.70 233 263 258 276 0.63", "Ga 24 (4 O) 3.91 18.9 18.7 19.0 19.7 0.41", "O 101 (In2Ga) 3.94 4.44 4.28 3.88 4.52 0.27"]}, "run_times": ["r²SCAN ground state, with core levels and field gradients, in VASP, 2 runs (168 atoms): 685 to 902 s each on 16 vCPUs (AMD EPYC, Intel Xeon).", "LAK ground state, with core levels and field gradients, in VASP (168 atoms): 1,358 s on 16 vCPUs (Intel Xeon).", "HSE06 ground state, with core levels and field gradients, in VASP (168 atoms): 4,003 s on 16 vCPUs (AMD EPYC)."]}